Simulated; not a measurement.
{"formula": "SrLuCuS3", "space_group": "Cmcm", "property": "point defect", "of": {"defect": "Cu on Lu's site"}, "method": {"name": "DD-RSH-CAM supercell at one k-point, with the atoms held where r²SCAN left them after a search in PBEsol, and corrected for its size", "program": "VASP 6.6.1, with our DFT code for the band gap and the permittivities, and pydefect 0.10.1 for the correction"}, "notes": ["Charges from 0 to −4 were calculated, in a supercell of 60 atoms whose images lie 10.0 Å apart. There, at one mean-value k-point, away from Γ, VASP relaxed 17 defect structures with PBEsol, and then, with r²SCAN, the best at each charge that the defect held. A relaxation stops, often at its first step in the second functional, once it is predicted to gain under 4 meV more in the first or 8 meV in the second, and that gain is counted. One that runs out of steps may have up to 50 meV left. The size correction (after Kumagai and Oba) uses a static permittivity of 11.7 to 17.7 by axis.", "VASP then ran DD-RSH-CAM on five of the defect's structures and on the perfect cell, with the atoms held. Those are the states that were stable in r²SCAN or might become so, with any other spin that lay lowest in PBEsol but that neither of the two could hold, and the hybrid hasn't tested any other charge. The valence-band top is the perfect cell's highest level, moved by r²SCAN's step from its k-point to the true top, and the gap of 2.8 eV is DD-RSH-CAM's by our DFT code. DD-RSH-CAM's share of exact exchange falls from 100% at short range to 16% at long range, which is the inverse of the crystal's electronic permittivity, and is half way between at 0.4 Å. In our tests DD-RSH-CAM gives Cu₂O its measured gap, but makes those of CuCl, CuBr and CuI 0.5 to 0.8 eV too wide.", "Each charge's spin was chosen at a k-point that splits degenerate levels, and in PBEsol unless another came close there, so a higher one may be the true one. Only the nearest neighbours are listed, so longer bonds may be left out.", "The remaining notes are on the crystal's structure and ground state.", "r²SCAN puts Cu's and Ag's filled d levels too high, so such a compound's gap is typically 0.6 to 1.1 eV too narrow, and can close."], "caution": "Some of these results are doubtful; see the notes after them.", "structure": {"cell": {"a": 3.889, "b": 12.977, "c": 10.01}, "sites": [["Sr", "4c", 0, 0.2518, 0.25], ["Lu", "4a", 0, 0, 0], ["Cu", "4c", 0, 0.5283, 0.25], ["S", "4c", 0, 0.9256, 0.25], ["S", "8f", 0, 0.3653, 0.5648]], "relaxed_in": "r²SCAN", "starting_structure": "a measured one from the Crystallography Open Database"}, "values": {"host_band_gap_eV": 2.79, "stable_charges": [0, -1, -2], "further_charges_may_be_stable": true, "transition_levels": [{"charges": "0/-1", "above_valence_band_eV": 0.9, "below_conduction_band_eV": 1.89}, {"charges": "-1/-2", "above_valence_band_eV": 1.47, "below_conduction_band_eV": 1.32}]}, "ground_state": {"method": "r²SCAN", "program": "our DFT code", "energy_above_hull_meV_per_atom": 0, "magnetic_order": "none"}, "notes_on_the_results": {"notes": ["As the Fermi level rises through the gap, the defect's charge goes from 0 to −1, then −2. (0/−1) lies 0.90 eV above the valence-band top and 1.89 eV below the conduction-band bottom. (−1/−2) lies 1.47 eV above the valence-band top and 1.32 eV below the conduction-band bottom. No positive state was found to be stable in the gap.", "Counting from the valence-band top, the study from r²SCAN's energies, in HSE06's gap of 2.3 eV, has (0/−1) not settled; (−1/−2) at 0.99 eV. That puts (−1/−2) 1.28 eV below HSE06's conduction-band bottom.", "At a charge of −2, it has 3 S at 2.25 to 2.32 Å and 2 Cu at 2.48 to 3.08 Å, where Lu had 6 S at 2.69 Å and 4 Cu at 3.19 Å (of which 2 Cu are now 3.59 to 4.10 Å away and 3 S are now 3.32 to 3.68 Å away), and lies 1.1 Å off the site. At a charge of −1, with one unpaired electron and 85% of the atoms' spin on one Cu, it has 3 S at 2.25 to 2.34 Å and 2 Cu at 2.63 to 2.88 Å, where Lu had 6 S at 2.69 Å and 4 Cu at 3.19 Å (of which 2 Cu are now 3.49 to 3.90 Å away and 3 S are now 3.17 to 3.56 Å away), and lies 0.9 Å off the site. At a charge of 0, with two unpaired electrons and 86% of the atoms' spin on two Cu, it has 4 S at 2.25 to 2.72 Å and 3 Cu at 2.74 to 3.37 Å, where Lu had 6 S at 2.69 Å and 4 Cu at 3.19 Å (of which 1 Cu is now 3.63 Å away and 2 S are now 3.26 to 3.56 Å away), and lies 0.8 Å off the site.", "At a charge of 0, DD-RSH-CAM leaves a force of 1.1 eV/Å, net of any in the perfect cell, on an atom, so that state might gain up to some tenths of an eV by relaxing.", "Where Cu has a partly filled d or f shell, its levels are less sure, since its structures and spins come from semilocal functionals, and a hybrid too can misplace such a shell. No run was made at a positive charge, since the search stops where PBEsol shows no level of the defect's own for more holes, so such a state isn't ruled out.", "The remaining notes are on the crystal's structure and ground state.", "An estimate puts this formula's other structure higher. It rests on a stored DFT result in our DFT code's r²SCAN+rVV10, shifted by a fit to the scale of our DFT code's r²SCAN. Only the shift depends on a structure that a learned potential relaxed."], "on_the_method": {"known_error": "This sort of defect wasn't checked systematically, but donors' levels deeper than 0.1 eV were 0.4 eV from measured ones on average, and anion vacancies' 0.2 eV."}}, "run_times": {"this_property": ["Our DFT code, r²SCAN DFPT permittivity and Born charges with their ground state (12 atoms, 81 k-points, further k-points of its own for the field's response): 80 s on 4 vCPUs (Intel Xeon 6975P-C).", "Our DFT code, RPA@r²SCAN dielectric matrix at one q-point with its ground state (12 atoms, 3 k-points, 1,054 empty bands, 150 eV screening cutoff): 25 s on 16 vCPUs (Intel Xeon).", "Our DFT code, DD-RSH-CAM single point (12 atoms, 48 k-points): 60 s on 16 vCPUs (AMD EPYC).", "Our DFT code, r²SCAN single point (12 atoms, 48 k-points): 11 s on 4 vCPUs (Intel Xeon).", "Our DFT code, HSE06 single point (12 atoms, 48 k-points): 44 s on 16 vCPUs (AMD EPYC).", "Our DFT code, r²SCAN single point with band energies (12 atoms, 96 k-points, bands at 4 k-points): 18 s on 4 vCPUs (Intel Xeon).", "Our DFT code, r²SCAN DFPT Γ-point phonons, permittivity and Born charges with their ground state (12 atoms, 81 k-points, further k-points of its own for the field's response): 51 s on 16 vCPUs (AMD EPYC).", "pydefect, finite-size charge corrections, 23 runs: 2 to 4 s each on 4 vCPUs, summing to 64 s.", "Its runs, timed or not, include those on the perfect crystal, and the semilocal search for the defect's structures."]}}